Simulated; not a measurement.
{"material": "amorphous Zr₇₀Ta₃₀ oxide", "family": "amorphous high-κ oxides", "design": {"base": "Zr", "second": "Ta", "second_percent": 30, "third": null, "third_percent": 0, "fourth": null, "fourth_percent": 0, "nitrogen": 0}, "nominal_atomic_percent": {"O": 68.25, "Ta": 9.52, "Zr": 22.22}, "method": "One cell of this glass, which learned potentials quenched from the melt and DFT then relaxed. One cell's values scatter about the glass's. Springs kept the hot anions from pairing. So fast a quench leaves more disorder than a real glass has, and the composition may really crystallise or unmix. VASP then calculated the cells in r²SCAN+rVV10 at one k-point, without spin. A cell counts as relaxed if no force is over 0.15 eV/Å. A learned potential proposes how the ions follow a strain or a field, and directions in which it slides are pinned. That can leave one cell's modulus a fifth too high. The moduli are Voigt's averages, an upper bound. Neighbours are counted within 1.32 times the cation's usual distance to its three nearest anions, and their means are over the cations. The mean bond length averages each kind of bond's median. The formation energy is from the elements' crystals and molecules, whose runs had their own cutoff and k-meshes, with no correction. The electrons' responses are plain r²SCAN's. The spectrum is of independent electrons on a finer mesh, with the empty bands raised by HSE06's shift. Tauc's line is fitted where α is 30,000 to 200,000 per cm, and no gap is given where it ends well below the cells' lowest transitions. The index is at 633 nm, from ε∞ in a finite field, with that spectrum's dispersion.", "check_against_measurements": {"summary": "Against measurements on dense films and bulk glasses of oxides and oxynitrides, this method's mean error, and its root-mean-square error in a change, were: density 1% low and 5% (45 cases); Young's modulus 18% low and 21% (29 cases); index 1% high and 3% (34 cases); dielectric constant κ 3% low and 37% (76 cases); Tauc gap 13% low and 23% (31 cases, and 1 with no value). Over amorphous materials of all sorts, they were 1% high and 2% for 50 bond lengths, and 1% high and 13% for 53 coordination numbers. No formation energy or thermal conductivity was compared.", "properties": {"density": {"bar": "met", "least_change_taken_as_resolved": "12%"}, "Young's modulus": {"bar": "missed, with an error in a change of 21% (23% among films), against a bar of 11% and 64% for predicting no change", "least_change_taken_as_resolved": "26%"}, "refractive index": {"bar": "missed, with an error in a change of 4.1% among films, against a bar of 3.5% and 19% for predicting no change", "least_change_taken_as_resolved": "7%"}, "dielectric constant κ": {"bar": "missed, with an error in a change of 37% (45% among films), against a bar of 15% and 90% for predicting no change", "least_change_taken_as_resolved": "57%"}, "Tauc gap": {"bar": "missed, with an error in a change of 23%, against a bar of 9% and 39% for predicting no change", "least_change_taken_as_resolved": "26%"}, "mean bond length": {"bar": "missed, with an error in a change of 2.7% among films, against a bar of 2% and 22% for predicting no change", "least_change_taken_as_resolved": "4%"}, "mean coordination number": {"bar": "missed, with an error in a change of 13% (15% among films), against a bar of 10% and 69% for predicting no change", "least_change_taken_as_resolved": "17%"}}}, "known_limit": "In the comparison with measurements, five of nine films with much La or Zr had a calculated κ of 1.6 to 1.8 times the measured one, though two of LaLuO₃ had a third too little. So a rise in κ that comes from adding either may not be real.", "atoms_in_the_cell": {"O": 69, "Ta": 10, "Zr": 22}, "density_g_per_cm3": 6.242, "youngs_modulus_gpa": 97.653, "mean_coordination": 6.156, "mean_bond_length_angstrom": 2.074, "formation_energy_ev_per_atom": -3.44, "static_dielectric_constant": 22.101, "refractive_index": 2.152, "tauc_gap_ev": 4.931, "bulk_modulus_gpa": 103.337, "shear_modulus_gpa": 36.37, "electronic_dielectric_constant": 4.463, "hse06_gap_between_levels_at_gamma_ev": 4.863, "failures": [], "structure_from_the_learned_potential": {"cubic_cell_side_angstrom": 10.964, "positions_angstrom": {"O": [[8.703, 4.149, 9.619], [9.293, 8.16, 3.9], [4.364, 10.764, 6.646], [5.403, 1.204, 2.355], [6.84, 2.472, 4.901], [0.485, 4.815, 2.789], [1.751, 1.243, 9.783], [8.873, 5.713, 3.877], [2.151, 2.917, 3.798], [5.499, 0.676, 8.9], [7.55, 1.913, 9.881], [2.23, 0.37, 1.788], [10.684, 5.729, 0.388], [4.373, 2.752, 5.847], [0.861, 9.491, 10.151], [7.789, 3.208, 2.785], [7.69, 1.129, 7.242], [9.687, 9.904, 1.899], [5.821, 6.509, 2.549], [7.581, 7.785, 0.742], [5.423, 5.699, 7.746], [0.588, 7.564, 2.311], [9.292, 10.121, 5.797], [7.918, 7.191, 6.226], [3.027, 9.031, 5.219], [8.738, 0.535, 3.663], [4.22, 4.609, 10.171], [1.529, 7.686, 7.499], [0.972, 10.865, 7.257], [6.641, 8.835, 3.337], [2.248, 3.257, 1.158], [9.767, 8.075, 10.754], [2.848, 9.954, 8.71], [10.165, 6.278, 8.765], [9.906, 1.885, 8.296], [4.596, 9.859, 10.549], [3.555, 0.501, 4.148], [0.917, 7.851, 4.791], [0.792, 10.344, 4.093], [0.631, 3.85, 7.173], [8.456, 3.963, 6.768], [1.108, 3.874, 9.9], [8.495, 10.328, 9.794], [4.505, 4.084, 2.447], [3.717, 5.178, 5.638], [4.2, 9.148, 2.741], [3.959, 1.388, 0.236], [4.916, 6.902, 0.143], [3.137, 2.927, 8.186], [7.392, 7.052, 8.978], [5.53, 7.769, 5.491], [6.004, 3.058, 0.439], [6.29, 0.161, 4.765], [4.664, 8.019, 8.27], [7.564, 5.151, 0.673], [6.698, 10.066, 0.899], [1.502, 1.883, 6.034], [6.044, 3.139, 7.714], [10.156, 2.886, 1.016], [1.967, 6.639, 10.036], [7.748, 1.225, 1.306], [3.11, 6.846, 3.731], [0.987, 5.469, 5.299], [2.86, 5.543, 7.805], [10.169, 3.189, 4.646], [10.043, 9.056, 8.059], [6.487, 5.267, 4.769], [2.346, 8.744, 1.042], [6.619, 9.367, 7.629]], "Ta": [[0.873, 9.272, 8.259], [8.544, 9.461, 0.503], [0.934, 3.513, 5.084], [7.12, 1.421, 3.217], [4.367, 4.047, 7.198], [4.7, 9.992, 8.486], [9.822, 10.0, 4.021], [6.461, 7.3, 7.376], [0.51, 4.114, 1.054], [8.213, 2.846, 8.266]], "Zr": [[10.752, 6.486, 3.821], [0.857, 5.377, 8.534], [2.24, 0.03, 5.473], [3.374, 1.826, 2.506], [2.188, 8.668, 3.144], [3.02, 2.888, 10.24], [0.718, 7.683, 0.306], [2.46, 6.904, 5.789], [8.139, 3.121, 0.544], [8.184, 3.993, 4.766], [8.739, 6.296, 10.255], [4.66, 5.425, 3.87], [5.653, 8.383, 1.423], [2.611, 10.561, 10.951], [5.556, 4.962, 0.887], [8.45, 10.267, 7.721], [6.022, 0.931, 0.052], [5.056, 9.571, 4.546], [5.804, 1.405, 6.41], [7.378, 7.173, 4.243], [3.883, 6.486, 9.386], [0.894, 1.98, 8.058]]}}, "structure_relaxed_by_dft": {"cubic_cell_side_angstrom": 10.939, "positions_angstrom": {"O": [[8.676, 4.162, 9.597], [9.257, 8.142, 3.905], [4.333, 10.764, 6.624], [5.411, 1.175, 2.344], [6.827, 2.462, 4.872], [0.5, 4.745, 2.855], [1.735, 1.237, 9.755], [8.848, 5.693, 3.836], [2.227, 2.934, 3.809], [5.495, 0.671, 8.857], [7.548, 1.911, 9.851], [2.247, 0.315, 1.811], [10.623, 5.728, 0.475], [4.375, 2.764, 5.826], [0.84, 9.488, 10.129], [7.771, 3.181, 2.75], [7.684, 1.155, 7.203], [9.704, 9.884, 1.929], [5.767, 6.475, 2.539], [7.575, 7.788, 0.797], [5.439, 5.676, 7.723], [0.601, 7.546, 2.301], [9.305, 10.097, 5.805], [7.914, 7.166, 6.2], [3.029, 9.012, 5.206], [8.758, 0.536, 3.685], [4.221, 4.575, 10.148], [1.471, 7.604, 7.49], [0.956, 10.84, 7.241], [6.621, 8.816, 3.327], [2.223, 3.222, 1.165], [9.717, 8.102, 10.756], [2.826, 9.896, 8.658], [10.164, 6.324, 8.837], [9.875, 1.895, 8.27], [4.571, 9.809, 10.488], [3.586, 0.496, 4.139], [0.896, 7.887, 4.766], [0.827, 10.346, 4.091], [0.637, 3.844, 7.126], [8.433, 3.989, 6.739], [1.091, 3.914, 9.887], [8.436, 10.322, 9.779], [4.488, 4.028, 2.434], [3.697, 5.195, 5.646], [4.183, 9.135, 2.718], [3.947, 1.38, 0.225], [4.94, 6.868, 0.12], [3.112, 2.892, 8.155], [7.367, 7.063, 8.975], [5.509, 7.742, 5.486], [6.011, 3.021, 0.459], [6.303, 0.15, 4.759], [4.626, 7.983, 8.205], [7.543, 5.132, 0.69], [6.646, 10.037, 0.907], [1.475, 1.883, 5.982], [6.034, 3.137, 7.729], [10.144, 2.848, 1.028], [1.956, 6.624, 10.018], [7.777, 1.167, 1.291], [3.087, 6.836, 3.701], [0.969, 5.5, 5.309], [2.884, 5.487, 7.833], [10.142, 3.145, 4.637], [10.004, 9.042, 8.061], [6.455, 5.232, 4.743], [2.356, 8.696, 1.001], [6.593, 9.352, 7.607]], "Ta": [[0.866, 9.236, 8.242], [8.516, 9.496, 0.536], [0.932, 3.543, 5.036], [7.13, 1.385, 3.201], [4.35, 4.049, 7.196], [4.69, 9.955, 8.45], [9.841, 9.969, 4.025], [6.449, 7.285, 7.347], [0.5, 4.101, 1.072], [8.181, 2.87, 8.239]], "Zr": [[10.725, 6.489, 3.811], [0.844, 5.394, 8.465], [2.276, 0.062, 5.49], [3.394, 1.819, 2.501], [2.175, 8.704, 3.104], [2.985, 2.884, 10.212], [0.691, 7.665, 0.296], [2.461, 6.951, 5.752], [8.139, 3.104, 0.538], [8.172, 3.978, 4.734], [8.69, 6.321, 10.279], [4.613, 5.382, 3.861], [5.618, 8.348, 1.411], [2.6, 10.538, 10.919], [5.545, 4.927, 0.888], [8.432, 10.268, 7.705], [6.027, 0.926, 0.025], [5.054, 9.549, 4.517], [5.796, 1.415, 6.386], [7.35, 7.138, 4.225], [3.869, 6.473, 9.375], [0.882, 1.968, 8.012]]}}, "run_times": ["melt and quench on the learned potential PET-MAD-S 1.6 (with VASP's single points, to correct its pressure), 6 runs (101 to 104 atoms): 3,396 to 10,799 s each on 4 vCPUs (AMD EPYC, Intel Xeon).", "r²SCAN+rVV10 relaxation in VASP, 6 runs (101 to 104 atoms): 484 to 2,593 s each on 16 vCPUs (AMD EPYC, Intel Xeon).", "r²SCAN response to a field in VASP, 4 runs (101 to 104 atoms): 1,341 to 2,203 s each on 16 vCPUs (AMD EPYC, Intel Xeon).", "r²SCAN+rVV10 force constants in VASP, 4 runs (101 to 104 atoms): 426 to 809 s each on 16 vCPUs (AMD EPYC, Intel Xeon).", "r²SCAN+rVV10 elastic constants in VASP, 6 runs (101 to 104 atoms): 872 to 1,353 s each on 16 vCPUs (AMD EPYC, Intel Xeon).", "HSE06 levels in VASP, 4 runs (101 to 104 atoms): 247 to 321 s each on 16 vCPUs (AMD EPYC, Intel Xeon).", "r²SCAN optical spectrum in VASP, 4 runs (101 to 104 atoms): 562 to 1,020 s each on 16 vCPUs (AMD EPYC, Intel Xeon)."]}